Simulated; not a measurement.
{"what": "the N 1s XPS line, atom by atom", "series": ["the N 1s line in this stack, by the atom's bonds and depth, with typical atoms of the commonest and the most unlike bondings", "the N 1s line of N in each bonding at an interface, from that of the TiN electrode there, by the stack"], "stack": "amorphous Ta₂O₅ between TiN(001) electrodes", "model": "The clean cell has 270 atoms and an area of 116 Å², with sides of 10.8 and 10.8 Å. It repeats the electrode and the oxide with no vacuum, so it's a shorted capacitor with two interfaces, whose outer planes of metal are 18.3 Å apart. The electrode is 5 atomic planes of rock-salt TiN(001). It has r²SCAN's lattice. The oxide has its exact formula, with no further oxygen for the electrode. So thin a glass lies partly in layers along the electrodes. The learned potential PET-MAD melted the oxide and cooled it over 19 ps to its bulk's density, with springs that kept the electrode whole and the layers from mixing. r²SCAN took the lowest of 3 such stacks, tried 28 local disturbances on it (none of the last round lowered it by over 0.06 eV), and relaxed its atoms and period. It is one model, and a real interface has many structures. A barrier comes from a straight line through the oxide's inner potentials, extended towards the metal, though in a glass they can bend. ", "method": "XPS binding energies by ΔSCF in VASP 6.6.1, with plane waves to 420 eV and PAW potentials, in the meta-GGA r²SCAN, the meta-GGA LAK and the GGA PBEsol, each self-consistent. A binding energy is the total energy with one core electron taken from one atom, less the ground state's, with the atoms held. The valence electrons relax about the hole. The hole is spherical and has no spin, and the other core electrons are frozen, so there are no multiplets, spin–orbit splittings, satellites or widths. The structures were relaxed beforehand in our DFT code's r²SCAN. The runs have the one k-point (¼, ¼, 0), 0.2 eV of Gaussian smearing and no spin. The electron goes to the Fermi level, so the cell stays neutral. The hole's periodic images are removed by this study's own model of a Gaussian charge between grounded plates, with the oxide's calculated optical permittivity. The metal's electrons screen the hole, partly on its own atom, whose gain is counted in the bands within about 1 eV of the Fermi level. Holes are made only in the metal and within about 5.5 Å of it, since in so small a cell a further one and its images can pull the oxide's conduction band down to the Fermi level. The PAW files are N, O, Ta_sv_GW and Ti_sv. Where mixing didn't settle, a run went on by direct minimisation, and any error from FEXCP is that first try's.", "known_errors": "Against measurements, this study's HSE06 values (r²SCAN's at metals) were off on average by 0.32 eV (28.4%) in 55 shifts of atoms at interfaces or defects (with the right sign in 50 of the 51 of 0.3 eV or more), 0.33 eV (12.1%) in 16 shifts between layers (with the right sign in 16 of the 16 of 0.3 eV or more) and 0.42 eV (42% of a typical shift of 1 eV) in 38 lines counted from another element's or from a metal's Fermi level. Our marks are 25% with nine right signs in ten for each of the first two groups, and 0.5 eV for the third. By those, the first misses. Without GeO₂'s values, whose miss led us to change Ge's PAW file, the first group was 0.29 eV (26.6%) off, and the first misses. 49 more measured values have no calculated one. A measured peak's assignment to a bonding is itself often inferred, and some were measured on another shell, as Ga's and Ge's 3d. As a test of the frozen core, HSE06's shifts between gas molecules were set against all-electron ΔSCF in PySCF: N 1s was, on average over 5 shifts, 0.07 eV (2%) off. The oxide's binding energies include this model's interface dipole, and are probably too high: against 18 measurements, such stacks' barriers for electrons in our DFT code's HSE06 were 0.8 eV off on average (25%) with oxidised interfaces and 1.3 eV (42%) with stoichiometric ones, mostly too low. In r²SCAN, in two stacks on Ru, a 4 × 4 mesh of k-points lowered the metal's line by 0.12 to 0.13 eV, which can be most of a metal atom's shift, and six of the oxide's by up to 0.06 eV (6% of a shift of 1 eV). In four stacks, twice the area moved eight of the oxide's lines by −0.07 to +0.12 eV. It raised most those whose hole draws part of an electron into the oxide, as happens where the barrier is low. ", "conventions": "A shift is positive where the binding energy is higher, and counts from a layer's mean line in the clean stack: N 1s from that of the electrode. A mean line is that of the layer's regular inner atoms, with their mean initial state and the mean screening of up to three of them. In the oxide they are those 3 to 5.5 Å from the metal, which screens them more than it would a thick film, and so unevenly that this zero is uncertain by a few tenths of an eV. A shift's initial-state part is that of the core's Kohn–Sham level in the ground state, and its final-state part is the rest, which comes from how the hole is screened. Each binding energy is calculated as a difference from the same line in a gas, and put on an absolute scale by the measured N 1s at 405.56 eV in NH₃ (as given in Huang, J. Chem. Theory Comput., 20, 7990, 2024). A shift uses no measured value. Bader charges are our DFT code's, in r²SCAN, without the hole. Atoms keep their numbers in the clean stack. A depth counts from the plane that divides two layers, which an interface's own atoms can lie on either side of.", "mean_lines": [{"line": "N 1s", "layer": "electrode", "inner_atoms": 13, "of_which_a_hole_counts_in_the_mean": 1, "shift_eV": "the zero", "N 1s binding energy from the Fermi level, eV": {"r²SCAN": 397.16, "LAK": 397.1, "PBEsol": 397.39}, "standard_deviation_of_their_initial_state_shifts_in_PBEsol_eV": 0.05}], "atoms_with_a_hole": [{"atom": "N59", "place": "4.2 Å into the electrode from the electrode's outer plane at interface 1", "bonds_angstrom": {"Ti41": 2.114, "Ti64": 2.118, "Ti93": 2.119, "Ti78": 2.119, "Ti77": 2.123, "Ti71": 2.13}, "bader_charge": -1.83, "N 1s shift, eV": {"r²SCAN": -0.02, "LAK": -0.02, "PBEsol": -0.02}, "parts_of_PBEsol's_shift_eV": {"initial_state": -0.02, "final_state": 0.0}, "N 1s binding energy from the Fermi level, eV": {"r²SCAN": 397.14, "LAK": 397.08, "PBEsol": 397.37}}, {"atom": "N108", "place": "in the electrode's outer plane at interface 1", "bonds_angstrom": {"Ti128": 2.072, "Ti88": 2.088, "Ti118": 2.097, "Ti119": 2.123, "Ti110": 2.143}, "bader_charge": -1.7, "N 1s shift, eV": {"r²SCAN": -0.56, "LAK": -0.57, "PBEsol": -0.55}, "parts_of_PBEsol's_shift_eV": {"initial_state": -0.45, "final_state": -0.1}, "N 1s binding energy from the Fermi level, eV": {"r²SCAN": 396.6, "LAK": 396.53, "PBEsol": 396.84}}, {"atom": "N107", "place": "in the electrode's outer plane at interface 1", "bonds_angstrom": {"Ta226": 2.107, "Ti110": 2.122, "Ti117": 2.147, "Ti109": 2.161, "Ti87": 2.176, "Ti118": 2.181}, "bader_charge": -1.85, "N 1s shift, eV": {"r²SCAN": 0.39, "LAK": 0.41, "PBEsol": 0.36}, "parts_of_PBEsol's_shift_eV": {"initial_state": 0.28, "final_state": 0.08}, "N 1s binding energy from the Fermi level, eV": {"r²SCAN": 397.55, "LAK": 397.51, "PBEsol": 397.74}}], "agreement_of_the_functionals_on_those_shifts": {"margin": 0.1, "all methods": {"on_each_atom's_sign": {"agree": 2, "disagree": 0, "too_close_to_tell": 1}, "on_each_pair's_order": {"agree": 3, "disagree": 0}}, "LAK against r²SCAN": {"on_each_atom's_sign": {"agree": 2, "disagree": 0, "too_close_to_tell": 1}, "on_each_pair's_order": {"agree": 3, "disagree": 0}, "mean_difference": 0.00333, "mean_absolute_difference_as_percent_of_the_mean_size": 3.1, "mean_absolute_difference_in_changes_between_atoms_as_percent_of_their_mean_size": 3.2}, "PBEsol against r²SCAN": {"on_each_atom's_sign": {"agree": 2, "disagree": 0, "too_close_to_tell": 1}, "on_each_pair's_order": {"agree": 3, "disagree": 0}, "mean_difference": -0.00667, "mean_absolute_difference_as_percent_of_the_mean_size": 4.1, "mean_absolute_difference_in_changes_between_atoms_as_percent_of_their_mean_size": 4.2}}, "PBEsol's initial-state shifts of all the N atoms, with no hole": [{"layer": "electrode", "bonded_to": "five Ti and one Ta", "atoms": 9, "mean_eV": 0.2, "range_eV": [-0.01, 0.41]}, {"layer": "electrode", "bonded_to": "five Ti", "atoms": 17, "mean_eV": -0.42, "range_eV": [-0.56, -0.29]}, {"layer": "electrode", "bonded_to": "six Ti", "atoms": 39, "mean_eV": 0.06, "range_eV": [-0.08, 0.17]}], "median minutes for one hole on 32 CPUs, with each functional starting from the last one's orbitals": {"PBEsol": 8.9, "r²SCAN": 5.7, "LAK": 5.7}, "run_times": ["single points of the ground state in VASP, in PBEsol, then r²SCAN, then LAK (270 atoms): 1,966 s on 32 vCPUs (AMD EPYC).", "single points with a core hole in VASP, in PBEsol, then r²SCAN, then LAK, 3 runs (270 atoms): 1,111 to 1,974 s each on 32 vCPUs (AMD EPYC, Intel Xeon)."]}